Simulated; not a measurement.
{"formula": "BaPt4B", "space_group": "P6/mmm", "property": "relaxed structure and formation energy", "method": {"name": "r²SCAN", "program": "our DFT code", "known_error": "On alloys and other crystals with few anions or none in our tests, it missed measured formation enthalpies by 0.05 eV per atom and volumes by 1.5% on average. Its competing phases and elements may have used any of our builds. Put on one zero, their energies agreed within 0.13 meV per atom in nine of ten, but about one magnetic run in fifty ended in another state."}, "notes": ["A learned potential took the relaxation's first steps, and DFT finished it. No distortion of lower symmetry was looked for, except any that an order of spins or orbitals brings, so the crystal may be unstable against one.", "The values with spin–orbit coupling rest on a further run, with no atom moved. All the others leave it out. In our tests on six compounds, our DFT code and VASP differed by 0.01 eV per atom on average in the coupling's effect on the formation energy.", "The hull is built from a list of measured and predicted phases of these elements, in the same method. Most of those were relaxed by a learned potential and then loosely by DFT, which in a few left the potential's cell as it was.", "In our tests the cohesive energies of 22 transition metals missed by 0.4 eV per atom on average, and a compound carries its elements' errors in proportion.", "The states at the Fermi level are averaged over about 0.1 eV.", "A label such as Ba1 counts that element's sites, in the structure's order.", "The formation energy is relative to bcc Ba, fcc Pt and α-rhombohedral B."], "values": {"formation_energy_eV_per_atom": -0.652, "energy_above_hull_meV_per_atom": 0, "cohesive_energy_eV_per_atom": 5.81, "band_gap_eV": 0.0, "states_at_fermi_level_per_eV_per_atom": 0.38, "unenhanced_sommerfeld_coefficient_mJ_per_K2_per_mol_of_atoms": 0.9, "density_g_per_cm3": 14.8, "volume_Å3_per_atom": 17.37, "magnetic_order": "none", "formation_energy_with_spin_orbit_eV_per_atom": -0.615, "band_gap_with_spin_orbit_eV": 0.0, "states_at_fermi_level_with_spin_orbit_per_eV_per_atom": 0.35, "dimensions_of_bonding": 3, "is_polar": false, "nearest_neighbours_Å": {"Pt–B": 2.21, "Pt–Pt": 2.79, "Ba–Pt": 3.2}, "neighbours": {"Ba1": "18 Pt (6 at 3.27 and 12 at 3.63 Å) and 2 Ba at 3.74 Å", "Ba2": "12 Pt at 3.20 Å, 6 B at 3.27 Å and 2 Ba at 3.74 Å", "Pt1": "9 Pt (6 at 2.79 and 3 at 3.27 Å) and 3 Ba at 3.27 Å", "Pt2": "2 B at 2.21 Å (96° apart), 7 Pt (2 at 2.79, 4 at 2.84 and 1 at 2.95 Å) and 4 Ba (2 at 3.20 and 2 at 3.63 Å)", "B": "6 Pt at 2.21 Å and 3 Ba at 3.27 Å"}, "lowest_mixture_of_other_formulas": [{"formula": "BaPt6B2", "space_group": "P6/mmm", "share_of_atoms": 0.75, "formation_energy_eV_per_atom": -0.553, "structure_is_by_analogy": true}, {"formula": "BaPt2", "space_group": "Fd-3m", "share_of_atoms": 0.25, "formation_energy_eV_per_atom": -0.863, "structure_is_from": "the Materials Project"}], "energy_above_that_mixture_meV_per_atom": -22}, "structure": {"cell": {"a": 5.672, "c": 7.479}, "sites": [["Ba", "1a", 0, 0, 0], ["Ba", "1b", 0, 0, 0.5], ["Pt", "2c", "1/3", "2/3", 0], ["Pt", "6i", 0.5, 0, 0.3025], ["B", "2d", "1/3", "2/3", 0.5]], "relaxed_in": "r²SCAN", "before_relaxation": {"source": "a calculated one, made by putting other elements into a structure from the Materials Project or the Crystallography Open Database and relaxing it with the learned potential PET-OMat", "space_group": "P6/mmm", "cell": {"a": 5.722, "c": 7.52}, "sites": [["Ba", "1a", 0, 0, 0], ["Ba", "1b", 0, 0, 0.5], ["Pt", "2c", "1/3", "2/3", 0], ["Pt", "6i", 0.5, 0, 0.302], ["B", "2d", "1/3", "2/3", 0.5]]}}, "notes_on_the_results": {"notes": ["Another structure of this formula, one built by analogy with a form of BaPd₄B, in space group Pnma, lies 3 meV per atom below the crystal, which counts as a tie, and has nearly the same volume.", "No lower state came from starting with parallel or opposed spins."]}, "run_times": {"relaxation_and_ground_state": ["The learned potential PET-MAD, first guess at the structure, which DFT may not use (12 atoms): 16 s on 4 vCPUs (AMD EPYC).", "Our DFT code, r²SCAN single point, 8 runs (12 atoms): from 9 s (6×6×6 k-mesh, light settings) to 33 s (567 k-points) on 4 vCPUs (AMD EPYC), summing to 2.8 min.", "Our DFT code, r²SCAN single point, 4 runs (24 atoms, spin-polarised, light settings): from 12 s (108 k-points) to 20 s (90 k-points) on 16 vCPUs (AMD EPYC), summing to 65 s.", "Our DFT code, r²SCAN relaxation (12 atoms, 245 k-points, 5 steps): 8 s on 16 vCPUs (AMD EPYC).", "Our DFT code, r²SCAN single point with band energies (12 atoms, 294 k-points, bands at 109 k-points): 15 s on 16 vCPUs (AMD EPYC).", "Our DFT code, r²SCAN single point with density of states (12 atoms, 100 k-points, 800-point k-mesh for the density of states): 24 s on 4 vCPUs (AMD EPYC).", "Our DFT code, r²SCAN+SOC single point with density of states (12 atoms, 100 k-points, 800-point k-mesh for the density of states): 23 s on 16 vCPUs (AMD EPYC).", "Together these used 43 vCPU-minutes."]}}